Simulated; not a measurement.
{"formula": "AgV4O10", "space_group": "P1", "property": "band gap and magnetic moments under pressure", "method": {"name": "r²SCAN+U (U = 1 eV on V), from cells of slightly less and more volume with the shape and atoms relaxed, at 0 K", "program": "dft", "known_error": "In our tests of r²SCAN on nine mostly stiff crystals without moments, the gap's dE/d ln V was on average 1.0 eV from the measured one and its dE/dP 7 meV per GPa, though a soft crystal's error per GPa can be many times that, and those tests say nothing of a magnet's slopes."}, "notes": ["The remaining notes are on the crystal's structure and ground state.", "r²SCAN+U can choose the wrong magnetic order, or give one to a crystal that really has none.", "A U can give moments to a compound with one d electron that really has none, as it does the metal SrVO₃, and VO₂, whose ions really pair.", "With a U, an order of the d orbitals can distort a crystal far more than it really does."], "caution": "The crystal's structure or ground state is in some doubt; see the notes after the results.", "structure": {"cell": {"a": 6.078, "b": 7.241, "c": 9.528, "alpha": 69.32, "beta": 85.13, "gamma": 73.01}, "sites": [["Ag", "1a", 0, 0, 0], ["Ag", "1a", 0.0089, 0.491, 0.0026], ["V", "1a", 0.2689, 0.8458, 0.691], ["V", "1a", 0.2707, 0.3428, 0.6952], ["V", "1a", 0.3409, 0.7391, 0.3488], ["V", "1a", 0.3418, 0.2411, 0.3452], ["V", "1a", 0.6859, 0.9943, 0.691], ["V", "1a", 0.6874, 0.4919, 0.694], ["V", "1a", 0.9315, 0.0882, 0.3527], ["V", "1a", 0.9318, 0.5864, 0.3536], ["O", "1a", 0.0037, 0.8034, 0.3826], ["O", "1a", 0.0059, 0.3083, 0.3836], ["O", "1a", 0.2245, 0.2654, 0.873], ["O", "1a", 0.2273, 0.7765, 0.8682], ["O", "1a", 0.2797, 0.4842, 0.4034], ["O", "1a", 0.282, 0.9739, 0.3989], ["O", "1a", 0.3351, 0.6044, 0.6519], ["O", "1a", 0.337, 0.0942, 0.6466], ["O", "1a", 0.3486, 0.8177, 0.1713], ["O", "1a", 0.3518, 0.3259, 0.167], ["O", "1a", 0.6079, 0.2731, 0.664], ["O", "1a", 0.6095, 0.7772, 0.6646], ["O", "1a", 0.6412, 0.6326, 0.4127], ["O", "1a", 0.6477, 0.1322, 0.4124], ["O", "1a", 0.7353, 0.3997, 0.8715], ["O", "1a", 0.739, 0.9012, 0.8678], ["O", "1a", 0.9149, 0.6748, 0.172], ["O", "1a", 0.9155, 0.1752, 0.1709], ["O", "1a", 0.9628, 0.4559, 0.6221], ["O", "1a", 0.9719, 0.955, 0.6195]], "relaxed_in": "r²SCAN+U (U = 1 eV on V)", "starting_structure": "a calculated one from the Materials Project"}, "values": {"gap_slope_with_pressure_meV_per_GPa": null, "gap_slope_with_log_volume_eV": null, "least_direct_gap_slope_with_log_volume_eV": null, "log_moment_slope_with_log_volume": null, "hydrostatic_bulk_modulus_GPa": null}, "ground_state": {"method": "r²SCAN+U", "program": "dft", "energy_above_hull_meV_per_atom": 13, "band_gap_eV": 0.52, "magnetic_order": "antiferromagnetic", "kind_of_order_is_decided_in_this_method": false}, "notes_on_the_results": {"notes": ["Under pressure the cell shears or folds, by up to 6.3%, so no slope is given.", "The remaining notes are on the crystal's structure and ground state.", "The crystal's relaxation began in space group Cm with 15 atoms in the primitive cell, and didn't keep that symmetry.", "The magnetic order is undecided, since the lowest states are too close to rank with confidence.", "Against the structure on which the magnetic orders were first compared, the lowest one's relaxation strains the crystal by up to 1.5% and shifts atoms by up to 0.12 Å."]}, "run_times": {"this_property": ["r²SCAN+U relaxation in a fixed cell, 7 runs (60 atoms, 60 k-points, spin-polarised): from 8.7 min (9 steps) to 18 min (8 steps) on 16 vCPUs (AMD EPYC), summing to 96 min."]}}